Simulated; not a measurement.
{"formula": "NbWMo2", "space_group": "Immm", "property": "orbital make-up of the electronic states", "method": {"name": "r²SCAN, with Löwdin's projections of the states", "program": "our DFT code", "known_error": "In our tests on 61 crystals, our DFT code and VASP agreed within 0.05 eV on a centre and 1 point on a share nine times in ten, but another choice of orbitals often changes a share by 10 to 60% of itself, and typically moves a centre by 0.1 eV, or by 0.3 for an early metal's d and 0.7 for a metal's p."}, "notes": ["Our DFT code projects the states on free atoms' orbitals, made orthogonal by Löwdin's method, and our own script averages over energy, so counts and shares are approximate.", "A shell's centre is the mean energy of the middle 80% of its filled states, over all its element's atoms, and its marks are the means around their 10% and 90% points. Its count includes its share of the bonds, so a formally empty shell has one too.", "Energies are from the Fermi level, and states are counted down to −17 eV. A shell may have gaps between its marks, so its centre is a mean and needn't be a level. Weight in a distant band can pull a mark far out, and the centre too.", "Densities of states are of both spins, and are converged to about 5%, except beside narrow peaks and in dips. Those at the Fermi level are averaged over about 0.1 eV, so beside a steep edge they take in its tail.", "The rest of the states lies in shells that aren't named, such as most elements' outer s, or in no orbital, as between the atoms. Most metals' empty p shells aren't projected on, so their neighbours' counts and shares take in part of that weight.", "These states are calculated without spin–orbit coupling, which would split W 5d."], "structure": {"cell": {"a": 3.188, "b": 4.526, "c": 8.994}, "sites": [["Nb", "2a", 0, 0, 0], ["W", "2c", 0.5, 0.5, 0], ["Mo", "4j", 0.5, 0, 0.2525]], "relaxed_in": "r²SCAN", "starting_structure": "a calculated one, made by putting other elements into a structure from the Materials Project or the Crystallography Open Database and relaxing it with the learned potential PET-OMat"}, "values": {"filled_shells": {"Nb 4d": {"electrons_per_atom": 4.2, "centre_eV": -2.5, "lower_mark_eV": -4.5, "upper_mark_eV": -0.8}, "W 5d": {"electrons_per_atom": 4.9, "centre_eV": -2.59, "lower_mark_eV": -4.4, "upper_mark_eV": -1.0}, "Mo 4d": {"electrons_per_atom": 5.2, "centre_eV": -2.6, "lower_mark_eV": -4.4, "upper_mark_eV": -0.9}}, "states_at_the_fermi_level_per_eV_per_atom": 0.41, "mean_states_per_eV_per_atom_in_ranges_from_the_fermi_level": {"−1.5 to 0 eV": 0.94, "−0.3 to 0 eV": 0.42, "0 to 0.3 eV": 0.45, "0 to 1.5 eV": 0.67}, "shares_at_the_fermi_level_percent": {"Mo 4d": 44, "Nb 4d": 19, "W 5d": 17, "the rest": 19}, "states_at_the_fermi_level_per_eV_per_atom_of_its_element": {"Nb 4d": 0.31, "W 5d": 0.28, "Mo 4d": 0.36}}, "ground_state": {"method": "r²SCAN", "program": "our DFT code", "energy_above_hull_meV_per_atom": 43, "magnetic_order": "none"}, "notes_on_the_results": {"notes": ["Within 1.5 eV of the Fermi level the density of states, per eV and atom and averaged over about 0.1 eV, is highest (1.69) at −1.40 eV. Within 1.5 eV of the Fermi level it is lowest (0.39) at −0.05 eV.", "The remaining notes are on the crystal's structure and ground state.", "The crystal lies 43 meV per atom above another structure of this formula, one from OQMD in space group Fm-3m."]}, "run_times": {"this_property": ["Our DFT code, r²SCAN single point with density of states (4 atoms, 12×12×12 k-mesh, 22×22×22 k-mesh for the density of states): 26 s on 16 vCPUs (AMD EPYC)."]}}